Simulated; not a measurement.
{"formula": "Y2FeIr2", "space_group": "Immm", "property": "Mössbauer parameters", "of": {"nucleus": "193Ir"}, "method": {"name": "r²SCAN", "program": "dft", "known_error": "These runs use the DFT code's usual PAW data, as the ground state did."}, "notes": ["The hyperfine field rests on the calculated magnetic order, leaves out its orbital and dipolar parts, which can be as large, and isn't given as a value. It has hardly been tested at this nucleus, and may be several times off.", "Spin–orbit coupling is left out, which can move the gradients at and beside Ir. In our tests it moved some heavy elements' by next to nothing, and Bi's in Bi₂Se₃ by over half.", "The gradients are those of the magnetic state, whose order, uneven filling of the orbitals or slight distortion can give a site a gradient or an asymmetry that the structure's symmetry forbids.", "The remaining notes are on the crystal's structure and ground state.", "r²SCAN puts the magnetic metals Cr, Fe and Co too low in energy beside many of their compounds, so one that has been made can seem unstable, most of all where that element is among its competing phases.", "r²SCAN can give a metal moments that are too large, or that the real one lacks, and can choose the wrong order."], "caution": "The crystal's structure or ground state is in some doubt; see the notes after the results.", "structure": {"cell": {"a": 4.06, "b": 5.721, "c": 8.515}, "sites": [["Y", "4i", 0, 0, 0.296], ["Fe", "2b", 0, 0.5, 0.5], ["Ir", "4g", 0, 0.2646, 0]], "relaxed_in": "r²SCAN", "starting_structure": "a calculated one from the Alexandria database"}, "values": {"sites": {"Ir": {"isomer_shift_mm_per_s": 1.91, "quadrupole_splitting_mm_per_s": -5.23, "Vzz_1e21_V_per_m2": -32.7, "asymmetry": 0.48, "Vzz_axis": "along b (towards a neighbouring Ir)", "contact_hyperfine_field_T": null}}}, "ground_state": {"method": "r²SCAN", "program": "dft", "energy_above_hull_meV_per_atom": 2, "magnetic_order": "antiferromagnetic"}, "notes_on_the_results": {"notes": ["The parameters are for atoms at rest. Velocities are for the γ ray of 73 keV. The splitting has the sign of eQVzz, for the ground level's tabulated quadrupole moment Q of +751 mb (Stone, IAEA, INDC(NDS)-0833, 2021).", "At Ir the calculation gives a contact hyperfine field of size 14.8 T.", "By Löwdin's projections in the DFT code, Ir's d orbitals hold 8.16 electrons, and dxy + dx²−y² − (dxz + dyz)/2 − dz² is +0.15, with z along the axis of Vzz. These counts move charge from anions to cations, so they compare only between sites with like neighbours, and to about 0.03 electron. A positive imbalance makes Vzz more positive, but uneven p orbitals, which aren't counted, often outweigh it.", "The isomer shift is against Ir metal, from the density at the nucleus by a straight line that is fitted to the measured shifts of 7 sites. So few sites make the known error itself unsure, and five of them are complex ions, which we calculated in salts of our own choice.", "The remaining notes are on the crystal's structure and ground state.", "In its magnetic order, a distortion strains the crystal by up to 0.2%, which is averaged out in the structure that is given."]}, "run_times": {"this_property": ["r²SCAN single point with electric field gradients (10 atoms, 2,100 k-points, spin-polarised): 3.9 min on 16 vCPUs (Intel Xeon).", "r²SCAN single point with electric field gradients on a coarser k-mesh as a check (10 atoms, 1,024 k-points, spin-polarised): 51 s on 16 vCPUs (Intel Xeon).", "r²SCAN single point (10 atoms, 540 k-points, spin-polarised): 49 s on 16 vCPUs (AMD EPYC).", "Together these used 90 vCPU-minutes."]}}